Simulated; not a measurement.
{"formula": "Ba8Au2S", "space_group": "C2/m", "property": "orbital make-up of the electronic states", "method": {"name": "r²SCAN, with Löwdin's projections of the states", "program": "our DFT code", "known_error": "In our tests on 61 crystals, our DFT code and VASP agreed within 0.05 eV on a centre and 1 point on a share nine times in ten, but another choice of orbitals often changes a share by 10 to 60% of itself, and typically moves a centre by 0.1 eV, or by 0.3 for an early metal's d and 0.7 for a metal's p."}, "notes": ["Our DFT code projects the states on free atoms' orbitals, made orthogonal by Löwdin's method, and our own script averages over energy, so counts and shares are approximate.", "The values leave out spin–orbit coupling.", "The remaining notes are on the crystal's structure and ground state.", "r²SCAN can give a metal moments that are too large, or that the real one lacks, and can choose the wrong order."], "values": {"filled_shells": null, "shares_at_the_fermi_level_percent": null}, "structure": {"cell": {"a": 14.749, "b": 11.059, "c": 6.91, "beta": 90.43}, "sites": [["Ba", "4i", 0.1731, 0, 0.7457], ["Ba", "4i", 0.3852, 0, 0.2618], ["Ba", "8j", 0.1009, 0.2051, 0.2398], ["Au", "4i", 0.3943, 0, 0.7634], ["S", "2a", 0, 0, 0]], "relaxed_in": "r²SCAN", "starting_structure": "a calculated one from the Alexandria database"}, "ground_state": {"method": "r²SCAN", "program": "our DFT code", "energy_above_hull_meV_per_atom": 72, "magnetic_order": "ferromagnetic", "kind_of_order_is_decided_in_this_method": false}, "notes_on_the_results": {"notes": ["A run for this analysis departs from the ground state's: a moment differs by 0.52 μB. So one of the two isn't converged, or they are in different states. For that reason its figures, which follow, don't count as the crystal's values. Filled states per atom, of the shells that this analysis covers, with their centre, and in brackets their mean energies around the 10% and the 90% mark: Ba 5p, 6.0 electrons at −14.63 eV (−14.88 to −14.47); Au 5d, 9.9 electrons at −4.77 eV (−4.86 to −4.65); S 3p, 5.5 electrons at −3.74 eV (−4.21 to −3.24). Energies are from the Fermi level, and states are counted down to −12 eV, or −17 for Ba 5p and S 3p. A shell may have gaps between its marks, and a little weight in a distant band can pull either one far out.", "A run for this analysis departs from the ground state's: a moment differs by 0.52 μB. So one of the two isn't converged, or they are in different states. For that reason its figures, which follow, don't count as the crystal's values. States at the Fermi level, per eV and per atom of each element: Ba 5d 0.746, Au 5d 0.023 and S 3p 0.062. So the states there are 77% Ba 5d, 1% Au 5d, 1% S 3p and 21% in other orbitals. The d shell of Ba is wide enough to take in part of its neighbours' states, so its share can be too high. All the states, of both spins, per eV and atom: 0.701 at the Fermi level. Below it they average 0.855 over 0.3 eV and 0.692 over 1.5 eV, and above it 0.946 and 1.434. Within 1.5 eV of the Fermi level, and averaged over about 0.1 eV, that density is highest (1.96) at +0.90 eV. It is lowest (0.16) at the lower end of that range."]}, "run_times": {"this_property": ["Our DFT code, r²SCAN single point with density of states, 4 runs (11 atoms, 640-point k-mesh for the density of states, spin-polarised): from 3.4 min (80 k-points) to 11 min (288 k-points) on 16 vCPUs (AMD EPYC), summing to 28 min.", "Of these, the runs added for the analysis of the shells (methods run: r²SCAN) used 3.7 vCPU-hours.", "Of these, the runs added for the analysis of the Fermi level (methods run: r²SCAN) used 3.9 vCPU-hours.", "A calculation may also rest on runs that weren't added for it."]}}